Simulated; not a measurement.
{"formula": "CuZn7", "space_group": "Fm-3m", "property": "relaxed structure and formation energy", "method": {"name": "r²SCAN", "program": "dft", "known_error": "On alloys and other crystals with few anions or none in our tests, it missed measured formation enthalpies by 0.05 eV per atom and volumes by 1.5% on average. Its competing phases and elements may have used any of our builds. Put on one zero, their energies agreed within 0.13 meV per atom in nine of ten, but about one magnetic run in fifty ended in another state."}, "notes": ["A learned potential took the relaxation's first steps, and DFT finished it. No distortion of lower symmetry was looked for, except any that an order of spins or orbitals brings, so the crystal may be unstable against one.", "The hull is built from a list of measured and predicted phases of these elements, in the same method. Most of those were relaxed by a learned potential and then loosely by DFT, which in a few left the potential's cell as it was.", "In our tests the cohesive energies of 22 transition metals missed by 0.4 eV per atom on average, and a compound carries its elements' errors in proportion.", "The states at the Fermi level are averaged over about 0.1 eV.", "A label such as Zn1 counts that element's sites, in the structure's order.", "The formation energy is relative to fcc Cu and hcp Zn."], "structure": {"cell": {"a": 7.587}, "sites": [["Cu", "4a", 0, 0, 0], ["Zn", "4b", 0.5, 0.5, 0.5], ["Zn", "24d", 0, 0.25, 0.25]], "relaxed_in": "r²SCAN", "before_relaxation": {"source": "a calculated one from the Alexandria database", "space_group": "Fm-3m", "cell": {"a": 7.74}, "sites": [["Cu", "4a", 0, 0, 0], ["Zn", "4b", 0.5, 0.5, 0.5], ["Zn", "24d", 0, 0.25, 0.25]]}}, "values": {"formation_energy_eV_per_atom": 0.007, "energy_above_hull_meV_per_atom": 55, "cohesive_energy_eV_per_atom": 1.77, "band_gap_eV": 0.0, "states_at_fermi_level_per_eV_per_atom": 0.3, "unenhanced_sommerfeld_coefficient_mJ_per_K2_per_mol_of_atoms": 0.71, "density_g_per_cm3": 7.93, "volume_Å3_per_atom": 13.65, "magnetic_order": "none", "dimensions_of_bonding": 3, "is_polar": false, "nearest_neighbours_Å": {"Cu–Zn": 2.68, "Zn–Zn": 2.68}, "neighbours": {"Cu": "12 Zn at 2.68 Å [cuboctahedron]", "Zn1": "12 Zn at 2.68 Å [cuboctahedron]", "Zn2": "2 Cu at 2.68 Å and 10 Zn at 2.68 Å [cuboctahedron]"}, "lowest_mixture_of_other_formulas": [{"formula": "CuZn5", "space_group": "P-62m", "share_of_atoms": 0.75, "formation_energy_eV_per_atom": -0.062, "structure_is_from": "OQMD"}, {"formula": "Zn", "share_of_atoms": 0.25}], "energy_above_that_mixture_meV_per_atom": 54}, "notes_on_the_results": {"notes": ["The crystal lies 55 meV per atom above another structure of this formula, one from Alexandria in space group P-6m2. That structure has a formation energy of −0.048 eV per atom and 13.5 Å³ per atom, and is listed with 8 atoms in its primitive cell. On its own mesh of k-points, that structure's gap is zero in r²SCAN.", "No lower state came from starting with parallel spins."]}, "run_times": {"relaxation_and_ground_state": ["The learned potential PET-MAD, first guess at the structure, which DFT may not use (8 atoms): 12 s on 4 vCPUs (AMD EPYC).", "r²SCAN single point, 5 runs (8 atoms): from 8 s (5×5×5 k-mesh, spin-polarised) to 14 s (9×9×9 k-mesh) on 4 vCPUs (Intel Xeon), summing to 52 s.", "r²SCAN relaxation (8 atoms, 7×7×7 k-mesh, 5 steps): 15 s on 4 vCPUs (Intel Xeon).", "r²SCAN single point with band energies (8 atoms, 432 k-points, bands at 72 k-points): 12 s on 4 vCPUs (Intel Xeon).", "Together these used 6.1 vCPU-minutes."]}}